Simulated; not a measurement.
{"formula": "Tl2TcBr4Cl2", "space_group": "C2/m", "property": "altermagnetism and spin splitting", "method": {"name": "r²SCAN+rVV10", "program": "dft", "known_error": "Its classing of a given order agreed with a second analysis for all 137 antiferromagnets in our tests, so it is as sure as the calculated order and structure."}, "notes": ["The values leave out spin–orbit coupling.", "The remaining notes are on the crystal's structure and ground state.", "Without a U, the gap in r²SCAN+rVV10 of a compound with moments on an open d shell can be several times too narrow.", "r²SCAN+rVV10 can choose the wrong magnetic order, or give one to a crystal that really has none."], "structure": {"cell": {"a": 12.011, "b": 7.23, "c": 7.369, "beta": 127.24}, "sites": [["Tl", "4i", 0.2486, 0, 0.7276], ["Tc", "2a", 0, 0, 0], ["Br", "8j", 0.0231, 0.2449, 0.7823], ["Cl", "4i", 0.2435, 0, 0.2811]], "relaxed_in": "r²SCAN+rVV10", "starting_structure": "a calculated one from the Alexandria database"}, "values": {"is_altermagnet": false, "largest_spin_moment_within_a_sphere_μB": 2.02}, "ground_state": {"method": "r²SCAN+rVV10", "program": "dft", "energy_above_hull_meV_per_atom": 0, "magnetic_order": "antiferromagnetic"}, "notes_on_the_results": {"notes": ["In the calculated order, spins are opposed in all of the Tc–Tc pairs at 7.01 Å and in all at 7.06 Å. The real crystal's pattern can be another.", "It isn't an altermagnet, since a translation takes one spin's atoms to the other's, which makes the two spins' bands the same at every k-point. None of the orders that were searched is one."]}}